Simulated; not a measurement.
{"formula": "Mg2CoIrGe2", "space_group": "Ibam", "property": "Mössbauer parameters", "of": {"nucleus": "193Ir"}, "method": {"name": "r²SCAN", "program": "dft", "known_error": "These runs use the DFT code's usual PAW data, as the ground state did."}, "notes": ["The hyperfine field rests on the calculated magnetic order, leaves out its orbital and dipolar parts, which can be as large, and isn't given as a value. It has hardly been tested at this nucleus, and may be several times off.", "Spin–orbit coupling is left out, which can move the gradients at and beside Ir. In our tests it moved some heavy elements' by next to nothing, and Bi's in Bi₂Se₃ by over half.", "The gradients are those of the magnetic state, whose order, uneven filling of the orbitals or slight distortion can give a site a gradient or an asymmetry that the structure's symmetry forbids.", "The remaining notes are on the crystal's structure and ground state.", "r²SCAN puts the magnetic metals Cr, Fe and Co too low in energy beside many of their compounds, so one that has been made can seem unstable, most of all where that element is among its competing phases.", "r²SCAN can give a metal moments that are too large, or that the real one lacks, and can choose the wrong order."], "caution": "The crystal's structure or ground state is in some doubt; see the notes after the results.", "structure": {"cell": {"a": 5.635, "b": 12.123, "c": 5.731}, "sites": [["Mg", "8j", 0.2465, 0.3425, 0], ["Co", "4a", 0, 0, 0.25], ["Ir", "4b", 0.5, 0, 0.25], ["Ge", "8j", 0.2309, 0.1152, 0]], "relaxed_in": "r²SCAN", "starting_structure": "a calculated one from the Alexandria database"}, "values": {"sites": {"Ir": {"isomer_shift_mm_per_s": -0.31, "quadrupole_splitting_mm_per_s": 1.95, "Vzz_1e21_V_per_m2": 12.6, "asymmetry": 0.15, "Vzz_axis": "along b", "contact_hyperfine_field_T": null}}}, "ground_state": {"method": "r²SCAN", "program": "dft", "energy_above_hull_meV_per_atom": 46, "magnetic_order": "antiferromagnetic", "kind_of_order_is_decided_in_this_method": false}, "notes_on_the_results": {"notes": ["The parameters are for atoms at rest. Velocities are for the γ ray of 73 keV. The splitting has the sign of eQVzz, for the ground level's tabulated quadrupole moment Q of +751 mb (Stone, IAEA, INDC(NDS)-0833, 2021).", "At Ir the calculation gives a contact hyperfine field of zero.", "By Löwdin's projections in the DFT code, Ir's d orbitals hold 8.28 electrons, and dxy + dx²−y² − (dxz + dyz)/2 − dz² is −0.18, with z along the axis of Vzz. These counts move charge from anions to cations, so they compare only between sites with like neighbours, and to about 0.03 electron. A positive imbalance makes Vzz more positive, but uneven p orbitals, which aren't counted, often outweigh it.", "The isomer shift is against Ir metal, from the density at the nucleus by a straight line that is fitted to the measured shifts of 7 sites. So few sites make the known error itself unsure, and five of them are complex ions, which we calculated in salts of our own choice.", "The remaining notes are on the crystal's structure and ground state.", "The magnetic order is undecided, since the lowest states are too close to rank with confidence."]}, "run_times": {"this_property": ["r²SCAN single point with electric field gradients (24 atoms, 480 k-points, spin-polarised): 9.3 min on 16 vCPUs (Intel Xeon).", "r²SCAN single point with electric field gradients on a coarser k-mesh as a check (24 atoms, 240 k-points, spin-polarised): 1.7 min on 16 vCPUs (Intel Xeon).", "r²SCAN single point (24 atoms, 240 k-points, spin-polarised): 96 s on 16 vCPUs (AMD EPYC).", "Together these used 3.4 vCPU-hours."]}}